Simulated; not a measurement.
{"formula": "Rh6IrPd", "space_group": "C2/m", "property": "Mössbauer parameters", "of": {"nucleus": "193Ir"}, "method": {"name": "r²SCAN", "program": "dft", "known_error": "These runs use's own PAW data, which differ from the ground state's."}, "notes": ["Spin–orbit coupling is left out, which can move the gradients at and beside Ir. In our tests it moved some heavy elements' by next to nothing, and Bi's in Bi₂Se₃ by over half."], "values": {"sites": {"Ir": {"isomer_shift_mm_per_s": 0.8, "quadrupole_splitting_mm_per_s": -0.26, "Vzz_1e21_V_per_m2": -1.67, "asymmetry": 0.29, "Vzz_axis": "at 48° to its shortest bond (to Rh)"}}}, "structure": {"cell": {"a": 8.537, "b": 3.812, "c": 7.65, "beta": 116.59}, "sites": [["Rh", "4i", 0.2496, 0, 0.373], ["Rh", "4i", 0.2506, 0, 0.8775], ["Rh", "4i", 0.498, 0, 0.7552], ["Ir", "2a", 0, 0, 0], ["Pd", "2c", 0, 0, 0.5]], "relaxed_in": "r²SCAN", "starting_structure": "a calculated one from the Alexandria database"}, "ground_state": {"method": "r²SCAN", "program": "dft", "energy_above_hull_meV_per_atom": 32, "magnetic_order": "none"}, "notes_on_the_results": {"notes": ["The parameters are for atoms at rest. Velocities are for the γ ray of 73 keV. The splitting has the sign of eQVzz, for the ground level's tabulated quadrupole moment Q of +751 mb (Stone, IAEA, INDC(NDS)-0833, 2021).", "At Ir, a coarser mesh of k-points changes the quadrupole splitting by 0.01 mm/s.", "By Löwdin's projections in the DFT code, Ir's d orbitals hold 7.79 electrons, and dxy + dx²−y² − (dxz + dyz)/2 − dz² is −0.01, with z along the axis of Vzz. These counts move charge from anions to cations, so they compare only between sites with like neighbours, and to about 0.03 electron. A positive imbalance makes Vzz more positive, but uneven p orbitals, which aren't counted, often outweigh it.", "The isomer shift is against Ir metal, from the density at the nucleus by a straight line that is fitted to the measured shifts of 7 sites. So few sites make the known error itself unsure, and five of them are complex ions, which we calculated in salts of our own choice."]}, "run_times": {"this_property": ["r²SCAN single point with electric field gradients (8 atoms, 3,872 k-points): 3.4 min on 16 vCPUs (Intel Xeon).", "r²SCAN single point with electric field gradients on a coarser k-mesh as a check (8 atoms, 1,944 k-points): 3.6 min on 4 vCPUs (Intel Xeon).", "r²SCAN single point (8 atoms, 882 k-points): 21 s on 16 vCPUs (Intel Xeon).", "Together these used 74 vCPU-minutes."]}}